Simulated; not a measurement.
{"material": "amorphous Ti₀.₈B₀.₂O₁.₆₃N₀.₁₈ on monolayer WS₂", "family": "amorphous insulators on monolayer channels", "design": {"channel": "WS2", "host": "Ti", "guest": "B", "share": 0.2, "nitrogen": 0.1}, "what": "one cell of amorphous Ti₀.₈B₀.₂O₁.₆₃N₀.₁₈", "formula": "Ti32B8N8O64", "method": "Quenched from the melt with the learned potential PET-MAD, which also gave the vibrations, and relaxed with its cell in r²SCAN (our DFT code). The gap with vibrations is from one snapshot, so its difference from the gap at rest is noisy. A gap is at Γ. It passes over one filled level for every 20 anions, and up to as many empty ones that are spread over fewer than ten atoms. The number of empty levels that are passed over is 2 in r²SCAN, 0 in HSE06, and in dielectric-dependent PBE0 0 at rest and 3 in the snapshot. So those four gaps may not all end on the same level. With no empty level passed over in each, and the same filled ones, the gaps would be 3.02, 4.12, 4.59 and 4.13 eV. Our DFT code is version 0.2.0, and VASP is version 6.6.1, in our patched build r10. PET-MAD gives forces in two ways, as the gradient of its energy and by a quicker direct prediction, which needn't agree with it. This cell was quenched with the gradient, and the glasses in the method's own check against measurements with the direct forces. The optical permittivity is from r²SCAN in VASP.", "check_against_measurements": {"summary": "This method failed its check, against 20 barriers for holes by photoemission on MoS₂ and WS₂ of one or more layers. A change of insulator was 1.31 eV off (root mean square), where 0.5 was allowed and predicting no change gives 1.28. The values were 1.0 eV off, and the worst, one each of TiO₂ and ZnO, 2.5 eV. Three changes of channel on silica were 0.95 eV off, against 0.57. Six conduction edges by internal photoemission were from 0.4 eV too low to 1.4 eV too high. These figures are from before hydrogen was tethered to the anions in the melt. The channel's gap, which the barrier for electrons subtracts, is unchecked, as are the density, the permittivity and the bonds.", "properties": {}}, "caveats": ["By our own rule, a cell is partly crystallised if its cations' strongest Bragg peak is over half a perfect crystal's. Glassy ones have 0.15 to 0.4 of it, and some lie between.", "The hybrid's gaps of these glasses can miss those of real films by about 2 eV either way. Silica's is 9.9 eV against a measured 8.9 (Afanas'ev and Stesmans, 2000)."], "quench_ps": 13.8, "partly_crystallised": false, "density_g_cm3": 3.056, "optical_permittivity_zz": 4.58, "gap_ev": {"r2scan": 3.144, "hse06": 4.116, "dielectric_dependent_pbe0": 4.593, "dielectric_dependent_pbe0_with_vibrations": 4.475}, "cations": {"B": {"anions_around": 3.125, "median_bond_angstrom": 1.379}, "Ti": {"anions_around": 4.969, "median_bond_angstrom": 1.892}}, "largest_force_left_ev_angstrom": 0.048, "structure_from_learned_potential": {"lattice_angstrom": [[11.467, 0.0, 0.0], [0.0, 11.467, 0.0], [0.0, 0.0, 11.467]], "sites_fractional": [["O", 0.9847, 0.2784, 0.3989], ["O", 0.3288, 0.189, 0.9005], ["O", 0.7539, 0.3638, 0.0399], ["Ti", 0.1066, 0.3724, 0.7184], ["O", 0.8032, 0.5215, 0.2266], ["Ti", 0.5899, 0.3737, 0.0388], ["Ti", 0.587, 0.8447, 0.5786], ["O", 0.3965, 0.798, 0.3535], ["Ti", 0.0671, 0.1701, 0.091], ["O", 0.3874, 0.3981, 0.489], ["O", 0.5378, 0.6751, 0.8447], ["O", 0.9779, 0.4174, 0.8055], ["N", 0.3109, 0.0556, 0.3666], ["O", 0.2242, 0.4347, 0.8759], ["O", 0.267, 0.3642, 0.6407], ["Ti", 0.1478, 0.9022, 0.6493], ["Ti", 0.6947, 0.3696, 0.5803], ["Ti", 0.3454, 0.0371, 0.5372], ["O", 0.7584, 0.1559, 0.8899], ["Ti", 0.6521, 0.6007, 0.9191], ["O", 0.0011, 0.917, 0.5822], ["B", 0.4192, 0.7221, 0.4426], ["Ti", 0.5954, 0.8807, 0.1747], ["Ti", 0.2899, 0.3229, 0.9714], ["O", 0.9142, 0.0557, 0.4517], ["O", 0.2902, 0.6997, 0.9242], ["O", 0.6143, 0.3107, 0.7077], ["O", 0.1031, 0.0859, 0.5211], ["Ti", 0.35, 0.8073, 0.0369], ["O", 0.5366, 0.0183, 0.2307], ["N", 0.6951, 0.9133, 0.4678], ["O", 0.3471, 0.6634, 0.1319], ["B", 0.3255, 0.1781, 0.3401], ["O", 0.3634, 0.198, 0.5588], ["N", 0.1521, 0.5446, 0.6771], ["O", 0.5332, 0.5413, 0.2814], ["Ti", 0.2802, 0.9006, 0.3134], ["O", 0.1822, 0.2816, 0.0807], ["B", 0.5981, 0.3399, 0.8219], ["N", 0.5793, 0.5416, 0.0662], ["O", 0.7526, 0.0633, 0.6548], ["B", 0.9431, 0.3031, 0.5104], ["N", 0.6637, 0.7542, 0.2633], ["O", 0.3336, 0.4481, 0.2601], ["O", 0.0235, 0.3353, 0.5907], ["Ti", 0.7713, 0.7985, 0.3796], ["Ti", 0.9982, 0.9684, 0.9327], ["Ti", 0.0134, 0.9113, 0.2178], ["B", 0.0027, 0.0168, 0.5219], ["N", 0.2179, 0.2489, 0.3374], ["O", 0.8182, 0.6896, 0.4832], ["O", 0.1678, 0.4874, 0.44], ["Ti", 0.4906, 0.3949, 0.3475], ["O", 0.5675, 0.326, 0.198], ["Ti", 0.2419, 0.588, 0.8287], ["Ti", 0.7332, 0.0254, 0.8092], ["O", 0.143, 0.0668, 0.9896], ["O", 0.9555, 0.6414, 0.6808], ["O", 0.7229, 0.9281, 0.0941], ["O", 0.3784, 0.5981, 0.7304], ["O", 0.2537, 0.9024, 0.5239], ["O", 0.3544, 0.9218, 0.9089], ["O", 0.057, 0.4604, 0.2196], ["O", 0.8281, 0.288, 0.5374], ["Ti", 0.1834, 0.4132, 0.3045], ["B", 0.0765, 0.65, 0.7076], ["O", 0.5585, 0.272, 0.9114], ["O", 0.1248, 0.8568, 0.3116], ["O", 0.9415, 0.5341, 0.0165], ["O", 0.1409, 0.7536, 0.6785], ["O", 0.4468, 0.7966, 0.7114], ["Ti", 0.4319, 0.9452, 0.7786], ["O", 0.734, 0.5125, 0.6171], ["B", 0.4525, 0.6867, 0.7624], ["O", 0.0781, 0.645, 0.8436], ["Ti", 0.0884, 0.161, 0.3762], ["O", 0.7905, 0.6128, 0.8281], ["O", 0.8871, 0.8663, 0.2915], ["Ti", 0.6764, 0.6072, 0.1893], ["O", 0.0959, 0.968, 0.7985], ["O", 0.5789, 0.9856, 0.8192], ["O", 0.485, 0.9785, 0.5899], ["O", 0.6705, 0.1494, 0.3942], ["Ti", 0.8048, 0.2087, 0.0352], ["O", 0.741, 0.6881, 0.0406], ["N", 0.9828, 0.8624, 0.0608], ["Ti", 0.423, 0.5363, 0.1501], ["O", 0.0531, 0.0801, 0.2304], ["Ti", 0.9192, 0.4458, 0.1422], ["O", 0.1287, 0.2199, 0.786], ["O", 0.7116, 0.156, 0.1462], ["O", 0.5051, 0.8184, 0.0641], ["O", 0.2875, 0.8966, 0.1529], ["O", 0.3394, 0.6457, 0.4839], ["Ti", 0.7572, 0.0608, 0.4964], ["Ti", 0.8201, 0.8322, 0.0204], ["Ti", 0.2686, 0.523, 0.5572], ["Ti", 0.8006, 0.6565, 0.6383], ["O", 0.9445, 0.2828, 0.114], ["B", 0.342, 0.3126, 0.5633], ["O", 0.4344, 0.2268, 0.3238], ["O", 0.9377, 0.1033, 0.0081], ["O", 0.291, 0.0203, 0.708], ["O", 0.6975, 0.7771, 0.6705], ["O", 0.5279, 0.7268, 0.4953], ["Ti", 0.5936, 0.1628, 0.2589], ["Ti", 0.9406, 0.5577, 0.8598], ["O", 0.6095, 0.3796, 0.4462], ["N", 0.8458, 0.9168, 0.8805], ["Ti", 0.2089, 0.0995, 0.8384], ["O", 0.6231, 0.4516, 0.862], ["O", 0.4058, 0.4056, 0.0398]]}, "structure_after_r2scan": {"lattice_angstrom": [[11.467, -0.026, -0.098], [-0.026, 11.531, -0.1], [-0.098, -0.1, 11.318]], "sites_fractional": [["O", 0.993, 0.2855, 0.4045], ["O", 0.345, 0.1667, 0.9477], ["O", 0.7424, 0.3518, 0.0432], ["Ti", 0.1229, 0.367, 0.7331], ["O", 0.7997, 0.5249, 0.2261], ["Ti", 0.579, 0.3706, 0.0301], ["Ti", 0.5884, 0.8454, 0.5772], ["O", 0.3912, 0.7966, 0.3554], ["Ti", 0.0639, 0.1731, 0.0921], ["O", 0.3945, 0.3965, 0.4896], ["O", 0.5402, 0.6635, 0.8334], ["O", 0.9873, 0.4145, 0.8057], ["N", 0.3089, 0.0553, 0.3695], ["O", 0.2262, 0.4426, 0.8778], ["O", 0.281, 0.3668, 0.6483], ["Ti", 0.1431, 0.8995, 0.6497], ["Ti", 0.698, 0.3813, 0.5688], ["Ti", 0.3446, 0.0396, 0.5421], ["O", 0.7344, 0.1453, 0.9096], ["Ti", 0.6562, 0.5958, 0.9117], ["O", 0.9949, 0.9205, 0.5846], ["B", 0.4188, 0.72, 0.4417], ["Ti", 0.6002, 0.8815, 0.1644], ["Ti", 0.2804, 0.3096, 0.964], ["O", 0.906, 0.0652, 0.4627], ["O", 0.2958, 0.713, 0.9068], ["O", 0.6148, 0.3158, 0.6886], ["O", 0.1021, 0.0826, 0.52], ["Ti", 0.35, 0.8083, 0.0316], ["O", 0.5426, 0.0151, 0.2312], ["N", 0.6914, 0.9149, 0.4661], ["O", 0.346, 0.6634, 0.1201], ["B", 0.3239, 0.1762, 0.3385], ["O", 0.3675, 0.199, 0.5587], ["N", 0.1534, 0.5413, 0.6765], ["O", 0.5308, 0.54, 0.2723], ["Ti", 0.2793, 0.9007, 0.3109], ["O", 0.1743, 0.288, 0.0785], ["B", 0.6011, 0.3466, 0.8045], ["N", 0.5746, 0.5364, 0.0549], ["O", 0.7419, 0.069, 0.6625], ["B", 0.9571, 0.3077, 0.5201], ["N", 0.6594, 0.7559, 0.2579], ["O", 0.3317, 0.4492, 0.2572], ["O", 0.0421, 0.31, 0.6055], ["Ti", 0.7688, 0.8003, 0.3776], ["Ti", 0.998, 0.9733, 0.9291], ["Ti", 0.0081, 0.9163, 0.2178], ["B", 0.9975, 0.0206, 0.5255], ["N", 0.2174, 0.2466, 0.331], ["O", 0.8143, 0.6937, 0.4821], ["O", 0.1731, 0.4788, 0.4442], ["Ti", 0.4875, 0.3938, 0.339], ["O", 0.5603, 0.3188, 0.1897], ["Ti", 0.2401, 0.5887, 0.8254], ["Ti", 0.726, 0.0217, 0.8152], ["O", 0.1434, 0.0568, 0.0069], ["O", 0.9542, 0.6287, 0.6728], ["O", 0.7273, 0.927, 0.0846], ["O", 0.376, 0.5898, 0.7216], ["O", 0.2508, 0.9053, 0.5293], ["O", 0.3426, 0.9355, 0.9072], ["O", 0.0551, 0.4677, 0.2229], ["O", 0.8416, 0.317, 0.5439], ["Ti", 0.1833, 0.4117, 0.3043], ["B", 0.0737, 0.6444, 0.7016], ["O", 0.5409, 0.2879, 0.887], ["O", 0.123, 0.8599, 0.3067], ["O", 0.934, 0.5278, 0.0154], ["O", 0.1316, 0.7504, 0.672], ["O", 0.4385, 0.7892, 0.7106], ["Ti", 0.4301, 0.9375, 0.7752], ["O", 0.7185, 0.5265, 0.6169], ["B", 0.4497, 0.6789, 0.7558], ["O", 0.0765, 0.6448, 0.8433], ["Ti", 0.0887, 0.1629, 0.3787], ["O", 0.7989, 0.6291, 0.829], ["O", 0.8828, 0.8732, 0.2933], ["Ti", 0.6715, 0.6061, 0.1853], ["O", 0.1027, 0.969, 0.8023], ["O", 0.5764, 0.968, 0.8245], ["O", 0.4833, 0.9747, 0.5955], ["O", 0.6592, 0.1546, 0.4105], ["Ti", 0.8011, 0.206, 0.0482], ["O", 0.7354, 0.6861, 0.0399], ["N", 0.9772, 0.8668, 0.0571], ["Ti", 0.4178, 0.534, 0.1404], ["O", 0.0423, 0.0834, 0.2325], ["Ti", 0.9175, 0.4464, 0.1474], ["O", 0.1724, 0.2297, 0.8262], ["O", 0.7235, 0.1535, 0.1708], ["O", 0.5055, 0.821, 0.0502], ["O", 0.2907, 0.8976, 0.1513], ["O", 0.3412, 0.6422, 0.4822], ["Ti", 0.749, 0.0618, 0.5035], ["Ti", 0.8209, 0.8275, 0.0076], ["Ti", 0.2777, 0.5219, 0.5621], ["Ti", 0.7987, 0.6621, 0.6397], ["O", 0.94, 0.2833, 0.126], ["B", 0.3508, 0.3139, 0.5662], ["O", 0.4323, 0.225, 0.3223], ["O", 0.9427, 0.1187, 0.9894], ["O", 0.2975, 0.0283, 0.7138], ["O", 0.6989, 0.7849, 0.6743], ["O", 0.5298, 0.7255, 0.4927], ["Ti", 0.5925, 0.1611, 0.2646], ["Ti", 0.9432, 0.5549, 0.858], ["O", 0.6159, 0.386, 0.4299], ["N", 0.8477, 0.9181, 0.8731], ["Ti", 0.2342, 0.0817, 0.8672], ["O", 0.6521, 0.4481, 0.8498], ["O", 0.3964, 0.401, 0.0352]]}, "run_times": ["r²SCAN and HSE06 on the channel in our DFT code, 2 runs (3 to 12 atoms): 22 to 28 s each on 16 vCPUs (AMD EPYC, Intel Xeon).", "melt and quench of the film with PET-MAD, 16 runs (138 atoms): 1,077 to 2,976 s each on 4 vCPUs (AMD EPYC, Intel Xeon).", "relaxation of the sheet on the film with PET-MAD and D3, 16 runs (174 atoms): 330 to 951 s each on 4 vCPUs (AMD EPYC, Intel Xeon).", "r²SCAN+rVV10 relaxation of the stack in our DFT code, 16 runs (174 atoms): 72 to 234 s each on 16 vCPUs (AMD EPYC, Intel Xeon).", "melt, quench and vibrations of the glass with PET-MAD, on its energy's gradient, 6 runs (112 atoms): 3,371 to 3,524 s each on 4 vCPUs (AMD EPYC).", "r²SCAN relaxation of the glass in our DFT code, 6 runs (112 atoms): 253 to 934 s each on 16 vCPUs (AMD EPYC, Intel Xeon).", "levels of the glass in our DFT code, once with HSE06 and twice with dielectric-dependent PBE0, 6 runs (112 atoms): 354 to 699 s each on 16 vCPUs (AMD EPYC, Intel Xeon)."]}